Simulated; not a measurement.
{"formula": "CaScHf2N4", "space_group": "Imma", "property": "plasma frequency and Fermi velocity", "method": {"name": "r²SCAN", "program": "The DFT code and BoltzTraP2 26.3.1", "known_error": "In our tests on 28 metals, its plasma frequencies missed the measured ones by 13% in the median and were mostly too high, most of all in the magnets Fe and FeSn, at 1.7 and 2.6 times the measured."}, "notes": ["BoltzTraP2 interpolated the bands from 428 irreducible k-points. The sums over the Fermi surface are at 300 K, without spin–orbit coupling. The plasma frequency is Drude's, unscreened. All electrons are taken to have one mean free path λ, which isn't calculated. Correlations that make electrons heavier are left out."], "structure": {"cell": {"a": 6.463, "b": 6.541, "c": 9.195}, "sites": [["Ca", "4c", 0.25, 0.25, 0.25], ["Sc", "4a", 0, 0, 0], ["Hf", "4b", 0, 0, 0.5], ["Hf", "4d", 0.25, 0.25, 0.75], ["N", "8h", 0, 0.0204, 0.7456], ["N", "8i", 0.2445, 0.25, 0.5086]], "relaxed_in": "r²SCAN", "starting_structure": "a calculated one from the Alexandria database"}, "values": {"plasma_frequency_eV": 4.87, "rms_fermi_velocity_1e5_m_per_s": 8.58, "resistivity_times_mean_free_path_1e-16_ohm_m2": 17.9, "lowest_plasma_frequency_eV": 4.63, "highest_plasma_frequency_eV": 4.99, "resistivity_times_mean_free_path_along_best_axis_1e-16_ohm_m2": 17.1, "resistivity_times_mean_free_path_along_worst_axis_1e-16_ohm_m2": 19.5}, "ground_state": {"method": "r²SCAN", "program": "dft", "energy_above_hull_meV_per_atom": 27, "magnetic_order": "none"}, "notes_on_the_results": {"notes": ["The plasma frequency is 4.99 eV along b, 4.98 along a and 4.63 along c, with a root mean square of 4.87. On their own k-mesh, these sums have 0.15 states per eV and atom at the Fermi level.", "The resistivity times λ is 17.1 × 10⁻¹⁶ Ω m² along b, 17.1 along a and 19.5 along c, with a harmonic mean of 17.9."]}, "run_times": {"this_property": ["r²SCAN single point with band energies, 5 runs (16 atoms, 6×6×6 k-mesh): from 11 s (bands at 64 k-points) to 32 s (bands at 320 k-points) on 16 vCPUs (AMD EPYC), summing to 1.9 min.", "BoltzTraP2, band interpolation and Boltzmann transport, 3 runs (16 atoms): from 5 s (3 bands, 64 irreducible k-points) to 6 s (4 bands, 171 irreducible k-points) on 4 vCPUs (Intel Xeon), summing to 16 s.", "Together these used 32 vCPU-minutes."]}}